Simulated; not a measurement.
{"property": "adsorption energy", "adsorbate": "SiH2(NEt2)2", "adsorbate_name": "bis(diethylamino)silane", "adsorbate_formula": "C8H22N2Si", "surface": "bare cubic TaN(100), distorted", "series": ["Adsorption of the disubstituted silanes, SiH2X2, on bare cubic TaN(100), distorted, changing the group X"], "definition": "The energy of the slab with one adsorbate, less those of the relaxed clean slab and the free adsorbate, so that a negative one means binding. It has no zero-point, thermal or spin–orbit term.", "method": "Plane-wave PAW DFT, with a dipole correction and Gaussian smearing of 0.2 eV, extrapolated to none. r²SCAN+rVV10 relaxed the slabs at a cutoff of 570 eV with a Γ-centred 3×3 mesh. rev-vdW-DF2 and vdW-DF2 each relaxed the lowest structure and its references again, with no search of its own (so a looser form may be lower in it) and with the slab scaled to its own lattice, at 510 eV (570 for vdW-DF2). The free adsorbate is in a box, at Γ with 0.01 eV of smearing, relaxed from a conformer that the learned potential OrbMol chose. The DFT code's cutoffs are the middle of a smooth edge, and its single points have its search for lower electronic states. The slab's runs have no spin.", "slab": "The slab was cut from the bulk crystal, with 3 atomic layers. The lowest is held at the bulk's places. The best arrangements from annealing with the learned potential PET-MAD-S were at most 0.01 eV lower in DFT. Its cell has 48 Ta and 48 N, and one adsorbate on one side, which is 0.65 per nm².", "search": "The learned potential PET-MAD with D3 and another learned potential proposed poses from 240 starts and 48 further moves. DFT took a few steps in 10 trials, and went on to relax 3. The search was for the whole molecule, and didn't look for its reactions, whose products may lie much lower. Starts were put in contact, so a barrier may lie between the gas and a structure here.", "known_errors": "Against 5 measured energies of small molecules on RuO₂, IrO₂ and TiN, r²SCAN+rVV10 failed our check. It missed them by 0.47 eV on average (41% of their mean), mostly binding too strongly. The other methods' errors in the energies were 31% in rev-vdW-DF2, 17% in vdW-DF2 and 36% in RPBE. None of those adsorbates had Si. Against the RPA on its own structures, on Cu, Ru, Mo and TiN, r²SCAN+rVV10 bound molecules more strongly by 0.42 eV on average (44%, in 38 cases), and atoms and radicals by 0.45 eV (12%, in 17). rev-vdW-DF2 did so by 21% and 13%. In 70 random cases, two searches that were at least as thorough as this one differed by over 0.05 eV in five (by up to 1.2 eV, or about 50%), and in a sixth only one of them found a minimum with the molecule whole. So a lower structure is missed in a few per cent or more. In 25 cases, 1.3 to 2 times the area moved the energy by 0.02 eV on average (1%), and 0.19 at most. On ten metallic faces two more held layers moved CO's and O's energies by 0.06 eV on average (2%), and by 0.13 at most. ", "notes": ["Real cubic TaN has vacancies. This perfect, thin slab distorts, which lifts one top N in four and lowers the energy by about 0.17 eV for each top Ta. That pattern is this cell's, not a measured one, and an adsorbate can change it.", "The energies here count from a higher, metastable form."], "adsorption_energy_eV": {"r²SCAN+rVV10": -3.0, "rev-vdW-DF2": -2.59, "vdW-DF2": -1.55}, "agreement": "The 3 functionals agree on the sign. They span 1.45 eV, or 48% of r²SCAN+rVV10's value.", "log10_of_the_desorption_rate_per_s": {"about": "Only an estimate, which takes the binding energy for the barrier. Its prefactor of 1e16 per second is assumed, and could be off by two or three powers of ten. Each 0.1 eV of error in the energy is about another, and r²SCAN+rVV10 mostly binds too strongly, so the true rate is probably higher, and may lie outside the range. A reaction may come first.", "150 °C": {"r²SCAN+rVV10": -20, "range_over_the_functionals": [-20, -2]}, "300 °C": {"r²SCAN+rVV10": -10, "range_over_the_functionals": [-10, 2]}}, "in_r²SCAN+rVV10": {"geometry": {"about": "A bond here is a distance within 0.4 Å of the sum of two covalent radii, or 0.3 Å with H.", "binding": "Its Si is bonded to 1 N of the surface; 2 of its H are each bonded to 1 Ta of the surface; 2 of its N are each bonded to 1 Ta of the surface.", "bonds_to_the_surface": {"adsorbate Si (which had bonds to 2 H and 2 N) to surface N (which had bonds to 5 Ta)": {"ang": [1.74], "bond_index_ICOBI": [0.75]}, "adsorbate H (which had bonds to 1 Si) to surface Ta (which had 5 N among its neighbours)": {"ang": [2.03, 2.12], "bond_index_ICOBI": [0.23, 0.18]}, "adsorbate N (which had bonds to 2 C and 1 Si) to surface Ta (which had 5 N among its neighbours)": {"ang": [2.48, 2.49], "bond_index_ICOBI": [0.31, 0.3]}}, "height_of_its_lowest_Si_over_the_outermost_N_ang": 1.36, "its_most_changed_bonds_free_and_adsorbed_ang": {"Si–N": [[1.713, 1.848], [1.711, 1.835]], "Si–H": [[1.491, 1.617], [1.489, 1.606]], "C–N": [[1.455, 1.498], [1.457, 1.494], [1.455, 1.487], [1.458, 1.487]]}, "largest_move_in_the_slab_but_for_H_ang": {"N": 0.46}, "shortest_distance_to_its_periodic_images_ang": 4.78}, "parts_of_the_energy_eV": {"straining_the_slab": 0.49, "straining_the_adsorbate": 2.45, "between_its_periodic_images_without_the_slab": -0.01, "joining_the_two_in_those_shapes": -5.93}, "rVV10's_term_within_the_whole_eV": -1.12, "bader_charges_e": {"net_on_the_adsorbate's_atoms": 0.15, "at_its_closest_bonds_before_and_after": {"adsorbate Si (which had bonds to 2 H and 2 N)": [3.02, 3.01], "surface N (which had bonds to 5 Ta)": [-1.77, -2.07], "adsorbate N (which had bonds to 2 C and 1 Si)": [-1.55, -1.46], "adsorbate H (which had bonds to 1 Si)": [-0.72, -0.68]}}, "dipole_of_the_free_adsorbate_debye": 1.08, "work_function_clean_and_covered_eV": [3.35, 2.54], "d_band_centre_of_the_clean_site_from_the_fermi_level_eV": {"Ta": 0.54}, "other_relaxed_structures": [{"binding": "2 of its N are each bonded to 1 Ta of the surface; its Si is bonded to 1 N of the surface.", "closest_bonds": ["adsorbate N (which had bonds to 2 C and 1 Si) to surface Ta (which had 5 N among its neighbours), 2.32 Å", "adsorbate N (which had bonds to 2 C and 1 Si) to surface Ta (which had 5 N among its neighbours), 2.33 Å"], "energy_from_the_same_zero_eV": -2.13}], "structure": {"about": "In Å, from the slab's nearest atom, with z along the outward normal.", "cell_ang": [[12.409, 0.0, 0.0], [0.0, 12.409, 0.0], [0.0, 0.0, 29.0]], "adsorbate": ["Si 0.01 -0.01 1.74", "H -1.13 1.11 1.87", "H 1.17 -1.14 1.80", "C 0.29 2.36 4.38", "C 0.80 2.46 2.95", "N 1.26 1.19 2.34", "C 2.38 0.59 3.14", "C 3.49 1.55 3.51", "H -0.63 1.78 4.42", "H 1.01 1.91 5.07", "H 0.06 3.36 4.75", "H 0.01 2.87 2.32", "H 1.63 3.17 2.90", "H 1.97 0.14 4.06", "H 2.80 -0.23 2.55", "H 3.20 2.29 4.24", "H 3.86 2.09 2.63", "H 4.33 0.98 3.92", "C -2.21 -0.65 4.54", "C -2.39 -0.87 3.05", "N -1.17 -1.31 2.33", "C -0.55 -2.48 3.03", "C -1.48 -3.65 3.26", "H -1.34 -0.03 4.75", "H -2.10 -1.58 5.10", "H -3.09 -0.14 4.94", "H -3.17 -1.62 2.87", "H -2.74 0.05 2.58", "H 0.29 -2.82 2.43", "H -0.14 -2.15 3.99", "H -2.27 -3.45 3.99", "H -2.00 -3.95 2.34", "H -0.90 -4.51 3.61"], "nearest_atoms_of_the_slab": ["N 0.00 0.00 0.00", "Ta 1.71 -1.65 -0.09", "Ta -1.71 1.70 -0.08", "N 0.01 3.12 0.00", "N 3.20 0.00 0.18", "N 0.00 -3.14 0.03", "N -3.09 0.00 0.15", "Ta 1.75 1.64 -0.05", "N -3.22 -3.14 0.32", "Ta -1.68 -1.71 -0.08", "N 3.14 3.17 0.44", "Ta -1.65 -4.61 -0.13", "Ta 4.60 1.65 -0.13", "N 3.13 -3.13 0.66", "N -3.14 3.14 0.65", "N -3.05 -6.22 0.28", "Ta -4.61 -1.54 -0.16", "Ta 1.67 4.66 -0.15", "Ta -1.68 4.55 -0.09", "Ta 1.70 -4.57 -0.12", "Ta 4.53 -1.68 -0.10", "N 6.22 3.12 0.10", "Ta -4.52 1.67 -0.12", "Ta -4.56 -4.71 -0.15", "Ta 4.61 4.59 -0.12", "N 0.05 -6.20 -0.03"]}}, "as_the_other_functionals_relaxed_it": {"rev-vdW-DF2": {"lattice_longer_by_percent": 0.4, "bond_from_its_Si_to_N_ang": 1.76}, "vdW-DF2": {"lattice_longer_by_percent": 2.9, "bond_from_its_Si_to_N_ang": 1.77}}, "orbital_levels_from_the_vacuum_eV": {"about": "An empty level within 1.2 eV of the vacuum is left out.", "r²SCAN+rVV10": {"free_adsorbate": {"highest_filled": -4.99}}}, "runs_below": "They are those on the slab with its adsorbate, and any that ran out of memory. The references' had like inputs, and are left out with their warnings. The first steps were stopped after six on purpose, which the DFT code can call a failure.", "run_times": ["run in the DFT code that needed more memory, 4 runs: 147 to 280 s each on 8 vCPUs (AMD EPYC).", "relaxations with a learned potential, and not DFT (129 atoms): 20 s on one shared H100.", "search for poses with the learned potential PET-MAD-S 1.6.0 and D3 (129 atoms): 1,555 s on 16 vCPUs (AMD EPYC).", "r²SCAN+rVV10 first steps from several poses in the DFT code, 3 runs (129 atoms): 1,510 to 3,070 s each on 16 vCPUs (Intel Xeon).", "r²SCAN+rVV10 relaxation, 3 runs (129 atoms): 1,251 to 2,637 s each on 16 vCPUs (AMD EPYC).", "run in the DFT code that needed more memory, 2 runs: 624 to 876 s each on 16 vCPUs (AMD EPYC).", "r²SCAN+rVV10 single point (129 atoms): 558 s on 32 vCPUs (AMD EPYC).", "r²SCAN+rVV10 single point (129 atoms): 996 s on 16 vCPUs (AMD EPYC).", "rev-vdW-DF2 relaxation (129 atoms): 1,447 s on 16 vCPUs (AMD EPYC).", "rev-vdW-DF2 single point (129 atoms): 175 s on 16 vCPUs (AMD EPYC).", "vdW-DF2 relaxation (129 atoms): 2,108 s on 16 vCPUs (AMD EPYC).", "vdW-DF2 single point (129 atoms): 265 s on 16 vCPUs (AMD EPYC)."]}